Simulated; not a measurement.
{"title": "Selective deposition: HfCpCl₃ [trichloro(cyclopentadienyl)hafnium] on a layer of the inhibitor SiMe₃(NMe₂) [(dimethylamino)trimethylsilane] on bare Ru(0001)", "layer": {"each_molecule_binds_by": "SiMe₃(NMe₂) → SiC₅H₁₄N* + ½ H₂", "molecules_in_the_full_cell": 3, "molecules_per_nm2": 1.9, "note": "The layer is taken as given here, whether or not it would form and last at a process's temperature."}, "notation": "A star marks what is bound to the surface, and an inhibitor's group is written as its formula in square brackets.", "series": [{"series": "Selective deposition: HfCpCl₃ [trichloro(cyclopentadienyl)hafnium] on a layer of SiMe₃(NMe₂) [(dimethylamino)trimethylsilane] on each surface", "what_changes": "the surface"}, {"series": "Selective deposition: each precursor on a layer of SiMe₃(NMe₂) [(dimethylamino)trimethylsilane] on bare Ru(0001)", "what_changes": "the precursor"}, {"series": "Selective deposition: HfCpCl₃ [trichloro(cyclopentadienyl)hafnium] on a layer of each inhibitor on bare Ru(0001)", "what_changes": "the inhibitor"}], "method": {"slab": "The slab was cut from the bulk crystal, with 4 atomic layers. The lowest 2 are held at the bulk's places. Its pattern was then repeated in a wider cell. Learned potentials proposed the layer's packing. For this record DFT relaxed all but the 50 held atoms of the slab's 163 (Ru₁₀₀Si₃C₁₅H₄₂N₃), in a periodic cell of 13.49 by 13.49 Å at 120° (1.57 nm²) that is 30 Å high. Those atoms and that height are the full layer's.", "dft": "Plane-wave PAW DFT, with a cutoff of 510 eV (around which the plane waves fade out), a 2×2 mesh of k-points shifted from Γ by 0.5 and 0.5 of a step, Gaussian smearing of 0.2 eV and a dipole correction. Each gas is one molecule in a box, at the same cutoff. Structures were converged on r²SCAN+rVV10's own forces, to 0.05 eV/Å, or at worst 0.1, unless a doubt says otherwise, by our optimiser, in which a learned potential only chooses the next point. Each energy is then a single point with a search for lower electronic states, magnetic ones included. The values in optB88-vdW and rev-vdW-DF2 are such single points on r²SCAN+rVV10's structures, and not those methods' own minima or saddles.", "search": "The structures were proposed by the potential PET-MAD (PET-MAD-S 1.6, learned from r²SCAN without spin), with D3(BJ) added. For binding, the whole precursor was dropped on the layer from up to 32 starts, and the lowest were briefly annealed with the layer. A reaction's own start counts as bound too, unless the potential's way in to it has a hump that would hinder it. A lower start behind such a hump is noted, or listed as a reaction if it binds by over 1.8 eV. Each search's energies count from the lowest, in DFT, of a few forms of the layer alone, among them any lower one that it had itself made. These reactions were searched, unless a note says otherwise: the sort that is fastest on the clean face and up to two others, at the roomiest places that the layer leaves, and the likeliest of a few sorts of attack on the inhibitor. For each, the precursor was lowered into the layer from up to 32 starts, held with its bonds half made, and annealed. The lowest structures were climbed to saddles, or scanned along those bonds. Where the top was low, the precursor was also drawn back out by stages, to look for a higher point on its way in. DFT then converged the best path's top and its products, but didn't follow the path between them. A saddle has a negative curvature in DFT along the reacting bonds, and may have soft unstable motions besides. Where none was reached, the top is a structure that springs held, without the springs' energy, which can lie above or below the true saddle. Where the way in has a top too, the values are for the one whose free energy at 500 K is estimated to be higher, and each rate takes whichever is higher by its own method and temperature. A second learned potential also annealed some of the best structures, and its structure is used where DFT found that clearly lower. A lower pose or path, or another reaction altogether, may exist.", "warnings": "The optimiser's points go through the program's interface for dynamics, which can warn of a trajectory's energy whenever the search jumps to an unrelated structure. A real change of electronic state at a given structure shows against its single point, and is then listed as a doubt.", "states": "All of these are r²SCAN+rVV10's, unless a key names another method. An atom's number is its place in the cell, and a bonded neighbour is any atom within about 1.3 times the sum of the covalent radii, which at a saddle can be a mere contact. Energies count from the surface before the step, with any arriving gas far away. The dipole is the whole cell's, and is positive where its positive end is on top. The room above a site is the mean distance to the inhibitors' nearest heavy atom from points 1.5, 3 and 4.5 Å above it, each counted up to 6 Å. Positions are those of the precursor and the atoms that hold it, with the vacuum along +z.", "rates": "Rates are by transition-state theory, from each named method's energies on r²SCAN+rVV10's structures, with a value for each temperature. The spread is the range of the methods' logarithms. rev-vdW-DF2 and optB88-vdW are close kin, so their agreement shows little. Gases are ideal, with their translation, rigid rotation, symmetry number and spin. Estimated vibrations come from a rule of ours, which turns a gas's rigid motions into soft vibrations and is fitted to calculated ones, so their prefactors are only typical ones. On 919 calculated states, most of them outside that fit, it misses the free energy's thermal part by 12% on average (about 13-fold in a rate at 280 °C), and by far more with bulky ligands, so it's shifted to match a like calculated state where there is one. For a bulky precursor that is bonded or reacting on an insulator's layer, that shift instead comes from fits of ours to how tightly its structure is held, made on about 4,000 calculated states. With each face left out in turn, they miss those states' thermal part by 5% on average (about threefold in a rate at 250 °C). They're less sure in the most crowded states, and at a top that is no saddle. On a conductor's layer the same fits are used, and are less sure, since they were made on insulators. They're corrected there by half of their mean miss on the clean face, for that precursor or else for others. Every site is taken to cover 0.2 nm², to match the calculated one, to ignore its neighbours and to trap each molecule that strikes it while it's empty. Desorption follows from that by detailed balance. “At once” marks a constant over kT/h, about 10¹³ s⁻¹, where this theory fails and no spread is given. A reaction's rate is how fast an unreacted site is converted for good, if that were its only reaction. A product can fall back until its by-product leaves, or until a further step uses it up, which is assumed to take a second. Only the time that a site spends unreacted is counted, so a rate can exceed that step's. An H atom that splits off an arriving molecule on a metal is assumed not to return. The rate includes the wait for a molecule, so it can't exceed the collisions, and methods that all reach that limit may still differ on the barrier. Tunnelling, other conformers and a weakly bound molecule's free gliding are left out, so the spread isn't the whole error. These are single steps on an ideal face, and not rates of growth. An unbonded top on the way in has a loose molecule's estimate, plus 0.14 eV at 500 K, which is the mean excess of six such tops' own vibrations on oxides."}, "known_errors": ["This method's transition states missed our check against measurements: r²SCAN+rVV10 put 18 of 19, mostly of small molecules on silicon and metals, lower against the gas than experiments do, and was off by 0.38 eV on average (76% of their mean size, or 3.7 decades in a rate at 250 °C), and rev-vdW-DF2 by 0.30 eV (59%). A second check judged r²SCAN+rVV10's mean errors by pass marks that we fixed beforehand. Its measurements are mostly of small molecules, and its desorptions mostly of weakly bound ones, near 200 K. The 55 free-energy barriers to desorption from metals were 22% off, mostly too high, which passes, but is no better than guessing one value for all (rev-vdW-DF2 was 30% off, mostly too low, and misses). Without Au and Ag r²SCAN+rVV10's error is 32%, which would miss. The 31 on bare oxides and graphite were 18% off, which passes (rev-vdW-DF2 was 29% off, and misses). The 20 prefactors of desorption were 1.5 decades off, mostly too high, which only just passes, but is no better than guessing one value for all. The 16 free-energy barriers to a first reaction on metals were 26% off, mostly too low, which misses (rev-vdW-DF2 was 26% off, mostly too low, and misses). The 14 free-energy barriers to a layer's decomposition on metals were 51% off, mostly too high, which misses, and is no better than guessing one value for all (rev-vdW-DF2 was 50% off, and misses). The worst was four times too high, in a perfect layer that left its fragments no free site, and 3 more layers gave no value. The 10 chances that a precursor reacts at a collision were 4.2 decades off, too high in 8, which misses, and is no better than guessing one value for all (rev-vdW-DF2 was 4.0 decades off, too high in 8, and misses). About half of those references are our estimates from the dose that saturates a face, whereas the calculation is for its best site. The 12 chances that H₂ or CH₄ reacts at a collision with a metal were 1.6 decades off, too high in 12, which passes (rev-vdW-DF2 was 1.0 decades off, too high in 10, and passes). The 43 full layers' densities were 27% off, which misses. On metals the outcome was right for 42 of 43 molecules that react on heating, and 18 of 27 that leave whole, which misses. Another 5 of its slowest cases hadn't ended. No rate was checked for a precursor of Mo, Ru or Hf, on a native oxide, or for any precursor on a layer.", "The layer is one packing in a small periodic cell, on an ideal slab, and a missing molecule repeats in every cell. A real layer has a range of gaps, and boundaries and dirt, and can spread aside to make room. A co-reactant can also change it, as by hydrolysing a silane's remaining ligands. So these numbers don't say whether a real film grows. No barrier in a layer has been checked against a measurement.", "Forty cases on layers were searched again, from another seed and with twice the effort. In r²SCAN+rVV10, 76 bound states moved by 0.06 eV on average (5% of the binding), and three were lower by 0.2 to 0.9 eV. 126 reactions' tops moved by 0.15 eV (13% of their mean distance from the gas's level): 12 were lower by 0.2 to 1.3 eV, and 14 higher by 0.2 to 1.0. So the fastest rate at 250 °C moved over a hundredfold on 17 of 75 faces. Both searches share their potentials and their rules for sites, and can miss the same path.", "Outside the rates, energies are electronic ones, extrapolated to no smearing, with no zero-point, thermal or entropy terms and no spin–orbit coupling. They hold for this slab and coverage, and the slab's size wasn't varied for this case.", "These are calculated steps on ideal slabs, and no forecast of whether or where a film grows, even where the methods agree. A rule that we built on such steps called 22 of 50 published cases of selective deposition rightly (44%), where always saying “no selectivity” gets 25."], "on_the_full_layer": {"the_layer_alone": {"room_above_the_roomiest_site_Å": 3.2, "work_function_eV": 3.06, "dipole_e_Å": 1.83}, "binding": {"doubts": ["Some of these results are doubtful; see the notes after them."], "value": {"quantity": "adsorption energy of the whole precursor, which is negative where it binds", "eV": {"r²SCAN+rVV10": -0.5, "optB88-vdW": -0.64, "rev-vdW-DF2": -0.45}, "agreement": "The slab's 3 methods with dispersion agree on the sign, and span 0.19 eV, or 38% of r²SCAN+rVV10's value."}, "held_by": "no bond or hydrogen bond, going by distances", "shortest_distances_Å": {"its Cl to an inhibitor's H": 2.91}, "height_of_its_Hf_above_the_undisturbed_layer's_highest_heavy_atom_Å": 2.4, "bader_charge_of_the_bound_molecule_e": -0.01, "notes_on_the_results": {"doubts": ["The whole precursor also has a lower state between the inhibitors. In r²SCAN+rVV10 it lies at -1.33 eV from the gas, and a held structure on that way in at -0.09. The rates don't wait in it, and so may be too high where it's cool."]}}, "reactions": [{"sort": "scission of its Hf–Cl bond", "equation": "HfCpCl₃ → Hf(C₅H₅)Cl₂* + Cl*"}, {"sort": "scission of one of its C–H bonds", "equation": "HfCpCl₃ → C₅H₄Cl₃Hf* + H*, by C–H scission"}, {"sort": "an attack at the N that anchors the inhibitor, with a ligand going to the face's Ru", "equation": "[C₅H₁₄NSi]* + HfCpCl₃ → Cl* + [C₅H₁₄NSi]Hf(C₅H₅)Cl₂*", "outcome": "DFT converged a saddle. On the way in between the inhibitors, the potential found no hump that lay above both its own top of the reaction and a level 1.1 eV under the gas.", "doubts": ["Some of these results are doubtful; see the notes after them."], "values": [{"quantity": "energy of the saddle, from the layer and the gas apart", "eV": {"r²SCAN+rVV10": 0.56, "optB88-vdW": 0.55, "rev-vdW-DF2": 0.81}, "agreement": "The slab's 3 methods with dispersion agree on the sign, and span 0.26 eV, or 46% of r²SCAN+rVV10's value."}, {"quantity": "barrier, from the bound precursor to the saddle", "eV": {"r²SCAN+rVV10": 1.06, "optB88-vdW": 1.19, "rev-vdW-DF2": 1.26}, "agreement": "The slab's 3 methods with dispersion span 0.20 eV, or 19% of r²SCAN+rVV10's value."}, {"quantity": "reaction energy with all the products on the surface, from the layer and the gas apart", "eV": {"r²SCAN+rVV10": -0.09, "optB88-vdW": -0.11, "rev-vdW-DF2": 0.09}, "agreement": "The slab's 3 methods with dispersion disagree on the sign, and span 0.20 eV, about a value near zero."}], "states": [{"state": "the reaction's top", "energy_eV": 0.56, "lengths_Å": {"Hf164–N114": 2.26, "Hf164–Cl175": 3.28, "Cl175–Ru97": 2.67}, "height_of_its_Hf_above_the_undisturbed_layer's_highest_heavy_atom_Å": 0.3, "bonded_neighbours_Å": {"Ru97": "9 Ru at 2.58 to 2.74, Cl175 2.67", "N114": "C113 1.48, C115 1.49, Si101 1.85, Hf164 2.26", "Hf164": "N114 2.26, Cl176 2.37, Cl177 2.38, C166 2.46, C167 2.46, C165 2.47, C168 2.49, C169 2.49, C113 2.62, C115 2.85", "Cl175": "Ru77 2.57, Ru97 2.67"}, "bader_charges_e": {"Ru97": 0.04, "N114": -1.45, "Hf164": 2.31, "Cl175": -0.65}, "work_function_eV": 3.15, "dipole_e_Å": 1.74}, {"state": "the products on the surface", "energy_eV": -0.09, "lengths_Å": {"Hf164–N114": 2.21, "Hf164–Cl175": 4.82, "Cl175–Ru97": 2.46}, "height_of_its_Hf_above_the_undisturbed_layer's_highest_heavy_atom_Å": 1.0, "bonded_neighbours_Å": {"Ru97": "Cl175 2.46, 9 Ru at 2.56 to 2.74", "N114": "C115 1.48, C113 1.50, Si101 1.85, Hf164 2.21", "Hf164": "N114 2.21, H121 2.30, Cl176 2.35, Cl177 2.36, C166 2.46, C165 2.46, C169 2.47, C167 2.48, C168 2.49, C115 2.65, C113 2.82", "Cl175": "Ru97 2.46, Ru77 2.56, Ru76 2.63"}, "bader_charges_e": {"Ru97": 0.07, "N114": -1.47, "Hf164": 2.29, "Cl175": -0.58}, "work_function_eV": 2.8, "dipole_e_Å": 2.05}], "notes_on_the_results": {"doubts": ["Its saddle wasn't followed down to the reactants and the products."]}}], "rates": {"celsius": [150, 250, 350], "gas_pressure_Pa": 10, "log10_collisions_with_a_site_per_second": [4.1, 4.1, 4.1], "the_whole_molecule": {"vibrations": "estimated", "entropy_of_adsorption_J_per_mol_K_at_250_C_and_1_bar": -189, "desorption": {"log10_rate_constant_per_second": {"r²SCAN+rVV10": ["at once", "at once", "at once"], "rev-vdW-DF2": ["at once", "at once", "at once"], "optB88-vdW": [11.4, 12.7, "at once"]}}, "log10_share_of_sites_taken_if_it_did_not_react": {"r²SCAN+rVV10": [-8.9, -9.9, -10.5], "rev-vdW-DF2": [-9.6, -10.4, -11.0], "optB88-vdW": [-7.3, -8.6, -9.4], "spread": [2.3, 1.8, 1.6]}}, "reactions": [{"equation": "HfCpCl₃ → Hf(C₅H₅)Cl₂* + Cl*"}, {"equation": "HfCpCl₃ → C₅H₄Cl₃Hf* + H*, by C–H scission"}, {"equation": "[C₅H₁₄NSi]* + HfCpCl₃ → Cl* + [C₅H₁₄NSi]Hf(C₅H₅)Cl₂*, where the inhibitor's group is in square brackets", "note": "By r²SCAN+rVV10 at 150 °C its product mostly falls back, so its rate rests on the assumed further step, and would be higher if that is quicker.", "vibrations": "estimated", "over_its_transition_state_from_the_bound_molecule": {"log10_prefactor_per_second_at_250_C": 11.7, "log10_rate_constant_per_second": {"r²SCAN+rVV10": [-0.5, 1.8, 3.4], "rev-vdW-DF2": [-2.9, -0.1, 1.8], "optB88-vdW": [-2.1, 0.5, 2.3], "spread": [2.4, 1.9, 1.6]}}, "log10_rate_per_site_per_second_if_it_were_the_only_reaction": {"r²SCAN+rVV10": [-14.5, -14.5, -14.6], "rev-vdW-DF2": [-16.6, -16.3, -16.0], "optB88-vdW": [-14.2, -14.4, -14.4], "spread": [2.4, 1.9, 1.6]}}]}}, "on_the_layer_with_one_molecule_missing": {"the_layer_alone": {"room_above_the_roomiest_site_Å": 5.8, "work_function_eV": 3.49, "dipole_e_Å": 1.47}, "binding": {"value": {"quantity": "adsorption energy of the whole precursor, which is negative where it binds", "eV": {"r²SCAN+rVV10": -2.84, "optB88-vdW": -2.46, "rev-vdW-DF2": -2.38}, "agreement": "The slab's 3 methods with dispersion agree on the sign, and span 0.46 eV, or 16% of r²SCAN+rVV10's value."}, "held_by": "bonding of its Hf to the face's Ru and bonding of its Cl to the face's Ru", "shortest_distances_Å": {"its Cl to the face's Ru": 2.44, "its Hf to the face's Ru": 2.59}, "height_of_its_Hf_above_the_undisturbed_layer's_highest_heavy_atom_Å": -2.2, "bader_charge_of_the_bound_molecule_e": -0.41}, "reactions": [{"sort": "scission of its Hf–Cl bond", "equation": "HfCpCl₃ → Hf(C₅H₅)Cl₂* + Cl*"}], "not_searched": ["No further reaction was searched, since in the learned potential the precursor reacts freely with the face itself."], "rates": {"celsius": [150, 250, 350], "gas_pressure_Pa": 10, "log10_collisions_with_a_site_per_second": [4.1, 4.1, 4.1], "the_whole_molecule": {"vibrations": "estimated", "entropy_of_adsorption_J_per_mol_K_at_250_C_and_1_bar": -205, "desorption": {"log10_prefactor_per_second_at_250_C": 18.6, "arrhenius_activation_energy_eV_at_250_C": {"r²SCAN+rVV10": 2.75, "rev-vdW-DF2": 2.3, "optB88-vdW": 2.38}, "log10_rate_constant_per_second": {"r²SCAN+rVV10": [-14.2, -7.9, -3.7], "rev-vdW-DF2": [-8.8, -3.5, 0.0], "optB88-vdW": [-9.7, -4.3, -0.6], "spread": [5.4, 4.4, 3.7]}}, "log10_share_of_sites_taken_if_it_did_not_react": {"r²SCAN+rVV10": [0.0, 0.0, 0.0], "rev-vdW-DF2": [0.0, 0.0, 0.0], "optB88-vdW": [0.0, 0.0, 0.0], "spread": [0.0, 0.0, 0.0]}}, "reactions": [{"equation": "HfCpCl₃ → Hf(C₅H₅)Cl₂* + Cl*"}]}}, "run_times": ["annealing of the layer with the learned potential PET-MAD and D3(BJ), 2 runs (142 to 163 atoms): 579 to 764 s each on 16 vCPUs (Intel Xeon).", "search for the precursor's poses on the layer with the learned potential PET-MAD and D3(BJ), 2 runs (156 to 177 atoms): 791 to 872 s each on 16 vCPUs (AMD EPYC).", "search for the precursor's reaction in the layer with the learned potential PET-MAD and D3(BJ), 4 runs (156 to 177 atoms): 2,005 to 4,596 s each on 16 vCPUs (AMD EPYC).", "r²SCAN+rVV10 relaxation of a molecule in the DFT code, with the learned potential PET-MAD choosing the steps (14 atoms): 46 s on 8 vCPUs (AMD EPYC).", "r²SCAN+rVV10 single point of a molecule in the DFT code, with a search for lower electronic states (14 atoms): 61 s on 8 vCPUs (AMD EPYC).", "r²SCAN+rVV10 relaxation, with the learned potential PET-MAD choosing the steps, 23 runs (142 to 177 atoms): 102 to 2,103 s each on 16 vCPUs (AMD EPYC, Intel Xeon).", "anneals by molecular dynamics, and relaxations with a learned potential, and not DFT, 9 runs (156 to 177 atoms): 156 to 198 s each on one shared H100.", "r²SCAN+rVV10 single point, with a search for lower electronic states, 15 runs (142 to 177 atoms): 1,472 to 6,615 s each on 16 vCPUs (AMD EPYC, Intel Xeon).", "r²SCAN+rVV10 held relaxation, with the learned potential PET-MAD choosing the steps, 4 runs (177 atoms): 440 to 1,839 s each on 16 vCPUs (AMD EPYC, Intel Xeon).", "r²SCAN+rVV10 search for a saddle in the DFT code, with the learned potential PET-MAD choosing the steps, 6 runs (156 to 177 atoms): 555 to 2,619 s each on 16 vCPUs (AMD EPYC).", "rev-vdW-DF2 single point, with a search for lower electronic states, 15 runs (142 to 177 atoms): 714 to 3,546 s each on 16 vCPUs (AMD EPYC, Intel Xeon).", "optB88-vdW single point, with a search for lower electronic states, 15 runs (142 to 177 atoms): 621 to 2,852 s each on 16 vCPUs (AMD EPYC, Intel Xeon).", "rev-vdW-DF2 single point of a molecule in the DFT code, with a search for lower electronic states (14 atoms): 72 s on 8 vCPUs (Intel Xeon).", "optB88-vdW single point of a molecule in the DFT code, with a search for lower electronic states (14 atoms): 49 s on 8 vCPUs (Intel Xeon)."]}